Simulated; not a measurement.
{"formula": "C12H17NO4", "space_group": "C2/c", "property": "refractive index and optical absorption", "method": {"name": "r²SCAN+rVV10 by independent particles, moved to HSE06's gap, without excitons, local fields, phonons or spin–orbit coupling", "program": "dft", "known_error": "In our tests on 54 crystals with direct gaps over 1.2 eV, it missed the refractive index measured below the gap by 3% on average, while Abbe numbers were about a quarter too high, and absorption near the edge was often only half the measured."}, "notes": ["Local fields would lower the index and the absorption most for light polarised perpendicular to its chains.", "The remaining notes are on the crystal's structure and ground state.", "The gap in r²SCAN+rVV10 is typically 20 to 30% too narrow, by our tests."], "values": {"refractive_index_at_long_wavelengths": 1.65, "electronic_permittivity": 2.72, "refractive_index_at_589_nm": 1.68, "refractive_index_at_589_nm_by_polarisation": {"at 22° from c": 1.59, "along b": 1.65, "at 64° from a": 1.78}, "birefringence_at_long_wavelengths": 0.168, "birefringence_at_589_nm": 0.19, "abbe_number": 32, "onset_of_direct_absorption_at_1_per_μm_eV": 4.91, "onset_above_band_gap_eV": 0.04, "onset_of_direct_absorption_at_10_per_μm_eV": 5.33, "direct_absorption_at_589_nm_per_μm": 0, "efficiency_of_an_ideal_solar_cell_0.5_μm_thick_by_direct_absorption_percent": 0.0}, "structure": {"cell": {"a": 15.38, "b": 9.029, "c": 11.36, "beta": 131.97}, "sites": [["C", "8f", 0.0181, 0.1158, 0.9373], ["C", "8f", 0.0539, 0.4458, 0.2062], ["C", "8f", 0.092, 0.2539, 0.3867], ["C", "8f", 0.0929, 0.0528, 0.6523], ["C", "8f", 0.1104, 0.0632, 0.0885], ["C", "8f", 0.1939, 0.1071, 0.8166], ["H", "4c", 0.25, 0.25, 0], ["H", "8f", 0.0149, 0.4855, 0.8933], ["H", "8f", 0.0322, 0.2047, 0.8877], ["H", "8f", 0.0501, 0.1799, 0.4111], ["H", "8f", 0.0923, 0.3752, 0.1735], ["H", "8f", 0.1203, 0.4858, 0.8081], ["H", "8f", 0.133, 0.1901, 0.3536], ["H", "8f", 0.1548, 0.3253, 0.4878], ["H", "8f", 0.1971, 0.1108, 0.1583], ["O", "8f", 0.1733, 0.2237, 0.8602], ["O", "8f", 0.2118, 0.46, 0.1003], ["N", "4e", 0, 0.3498, 0.25]], "relaxed_in": "r²SCAN+rVV10", "starting_structure": "a measured one from the Crystallography Open Database"}, "ground_state": {"method": "r²SCAN+rVV10", "program": "dft", "energy_above_hull_meV_per_atom": 145, "magnetic_order": "none"}, "notes_on_the_results": {"notes": ["Every transition is moved up by 1.26 eV, which makes the least direct gap 4.88 eV, as in HSE06. That is also its band gap, to within 0.02 eV.", "The transition across r²SCAN+rVV10's least direct gap, at Γ, is forbidden or nearly so: its Kane energy 2|p|²/m is under 0.01 eV. The first transition at that point whose mean Kane energy is 1 eV or more lies 0.67 eV higher.", "Some polarisation reaches 1 per μm at 4.90 eV, and each has done so by 5.10 eV. But they don't all reach it at once until 5.43 eV.", "Up to 12 eV, the mean ε₂, smoothed by 0.1 eV, has 5 peaks, of which the lowest in energy and the most prominent are 5.4 at 5.6 eV, 3.6 at 6.7 eV, 1.2 at 8.4 eV and 1.4 at 9.4 eV.", "The onsets share the error of HSE06's gap. In our tests on crystals other than halides to which it gave 4 to 6 eV, HSE06 missed 14 measured band gaps by 0.4 eV on average, nearly always too narrow, and 28 edges of absorption by as much, either way.", "The remaining notes are on the crystal's structure and ground state.", "Its volume ends 6% smaller than in the measured structure from which it began. The calculation leaves out thermal and zero-point expansion."]}, "run_times": {"this_property": ["HSE06 single point with band energies (68 atoms, 12 k-points, bands at 3 k-points): 29 s on 16 vCPUs (AMD EPYC).", "r²SCAN+rVV10 single point with independent-particle optics (68 atoms, 32 k-points, 245 bands, k·p interpolation between the k-points): 49 s on 16 vCPUs (AMD EPYC).", "r²SCAN+rVV10 single point with independent-particle optics (68 atoms, 32 k-points, 1 k-point for the optics, 98 empty bands): 30 s on 16 vCPUs (AMD EPYC).", "Together these used 29 vCPU-minutes."]}}